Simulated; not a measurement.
{"formula": "FeSnF4", "space_group": "P-1", "property": "orbital make-up of the electronic states", "method": {"name": "r²SCAN+U (U = 2.5 eV on Fe), with Löwdin's projections of the states", "program": "our DFT code", "known_error": "In our tests on eleven compounds of Cr to Ni, VASP's U, which acts on other orbitals than our DFT code's, gave the d states 1 to 9 points more of the valence edge, in one made the lowest empty state another band's, and moved the d states' centre up by up to 0.4 eV and the anion's p down by up to 0.6 in the five where those were compared, while another choice of orbitals often changes a share by 10 to 60% of itself."}, "notes": ["Our DFT code projects the states on free atoms' orbitals, made orthogonal by Löwdin's method, and our own script averages over energy, so counts and shares are approximate.", "A shell's centre is the mean energy of the middle 80% of its filled states, over all its element's atoms, and its marks are the means around their 10% and 90% points. Its count includes its share of the bonds, so a formally empty shell has one too.", "What a shell has below the lowest energy that is counted, as in the 2s bands of N, O and F, is left out, so its count can be short.", "Energies are from the valence-band top, and states are counted down to −12 eV, or −17 for Sn 5s. A shell may have gaps between its marks, so its centre is a mean and needn't be a level. Weight in a distant band can pull a mark far out, and the centre too.", "The U lowers the filled states of the shell that it acts on and raises the empty ones, so these figures depend on its size.", "The shares of the highest filled and the lowest empty state are means over any states that are degenerate with them. Those within 0.3 eV can differ, since a flatter band nearby can outweigh that state.", "The rest of the states lies in shells that aren't named, such as most elements' outer s, or in no orbital, as between the atoms. Most metals' empty p shells aren't projected on, so their neighbours' counts and shares take in part of that weight.", "These states are calculated without spin–orbit coupling, which would split Sn 5p.", "The remaining notes are on the crystal's structure and ground state.", "In our tests on five chlorides and bromides, the gap in r²SCAN with a U was up to 1.5 eV too narrow. We have tested no fluoride, whose gap may be several eV too narrow.", "r²SCAN+U can choose the wrong magnetic order, or give one to a crystal that really has none."], "caution": "The crystal's structure or ground state is in some doubt; see the notes after the results.", "values": {"filled_shells": {"Fe 3d": {"electrons_per_atom": 6.1, "centre_eV": -3.25, "lower_mark_eV": -6.5, "upper_mark_eV": -0.3}, "Sn 5s": {"electrons_per_atom": 1.7, "centre_eV": -4.65, "lower_mark_eV": -8.7, "upper_mark_eV": -1.5}, "Sn 5p": {"electrons_per_atom": 0.8, "centre_eV": -5.18, "lower_mark_eV": -7.1, "upper_mark_eV": -1.8}, "F 2p": {"electrons_per_atom": 5.7, "centre_eV": -5.4, "lower_mark_eV": -7.2, "upper_mark_eV": -3.5}}, "shares_within_0.3_eV_of_the_valence_band_top_percent": {"Fe 3d": 93, "F 2p": 5, "Sn 5p": 1, "Sn 5s": 1, "the rest": 1}, "shares_within_0.3_eV_of_the_conduction_band_bottom_percent": {"Sn 5p": 69, "F 2p": 5, "Fe 3d": 1, "the rest": 25}, "shares_of_the_highest_filled_state_percent": {"Fe 3d": 91, "F 2p": 7, "Sn 5s": 1, "Sn 5p": 1, "the rest": 1}, "shares_of_the_lowest_empty_state_percent": {"Sn 5p": 68, "F 2p": 3, "Fe 3d": 1, "the rest": 28}}, "structure": {"cell": {"a": 5.11, "b": 5.433, "c": 6.808, "alpha": 71.26, "beta": 69.96, "gamma": 89.39}, "sites": [["Fe", "1a", 0, 0, 0], ["Fe", "1e", 0.5, 0.5, 0], ["Sn", "2i", 0.2339, 0.7371, 0.5365], ["F", "2i", 0.017, 0.9805, 0.3141], ["F", "2i", 0.1756, 0.4656, 0.3169], ["F", "2i", 0.2311, 0.349, 0.873], ["F", "2i", 0.3699, 0.8368, 0.8727]], "relaxed_in": "r²SCAN+U (U = 2.5 eV on Fe)", "starting_structure": "a calculated one from the Alexandria database"}, "ground_state": {"method": "r²SCAN+U", "program": "our DFT code", "energy_above_hull_meV_per_atom": 17, "magnetic_order": "antiferromagnetic"}, "notes_on_the_results": {"notes": ["The remaining notes are on the crystal's structure and ground state.", "The electrons with a U may settle in several states, and this is the lowest that a search found in this cell."]}, "run_times": {"this_property": ["Our DFT code, r²SCAN+U single point with density of states (24 atoms, 75 k-points, 550-point k-mesh for the density of states, spin-polarised): 4.4 min on 16 vCPUs (AMD EPYC)."]}}